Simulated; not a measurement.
{"formula": "Rb2NaNiF6", "space_group": "I4/mmm", "property": "infrared spectrum", "method": {"name": "r²SCAN+U (U = 2.4 eV on Ni), from the harmonic vibrations at Γ and the Born charges, with those charges from Berry phases, and with the electronic permittivity in HSE06", "program": "dft", "known_error": "In our tests of r²SCAN on 200 measured infrared and Raman lines of 41 crystals, half of the frequencies were within 1.6% and nine in ten within 7%, soft ones worst, but no intensity was compared with a measurement; none of those tests was on a magnet."}, "notes": ["In our tests HSE06's electronic permittivity was 5% below the measured one in MnO, and 7 to 25% below PBEsol+U's in four oxides.", "By symmetry, the optical modes are 2A1g + 2B1g + B2g + 3Eg, seen in Raman spectra alone; 4A2u + 5Eu, seen in infrared spectra alone; and A2g + B1u, seen in neither.", "Only a few kinds of bond are examined in naming a mode's motion, so it may also stretch others.", "The lines are at their harmonic, transverse frequencies, and a negative one is imaginary. Stability away from Γ wasn't calculated. Intensities are areas, averaged over directions and for a mole of the formula as it's written. A relative one has the largest as 100, and is null where symmetry forbids the line. Brackets give the direction of the field that is absorbed. Only the main shares of the kinetic energy are given.", "The remaining notes are on the crystal's structure and ground state.", "In our tests on five chlorides and bromides, the gap in r²SCAN with a U was up to 1.5 eV too narrow. We have tested no fluoride, whose gap may be several eV too narrow.", "r²SCAN+U can choose the wrong magnetic order, or give one to a crystal that really has none.", "With a U, an order of the d orbitals can distort a crystal far more than it really does."], "caution": "The crystal's structure or ground state is in some doubt; see the notes after the results.", "structure": {"cell": {"a": 5.941, "c": 8.189}, "sites": [["Rb", "4d", 0, 0.5, 0.25], ["Na", "2a", 0, 0, 0], ["Ni", "2b", 0, 0, 0.5], ["F", "4e", 0, 0, 0.2813], ["F", "8h", 0.2702, 0.2702, 0]], "relaxed_in": "r²SCAN+U (U = 2.4 eV on Ni)", "starting_structure": "a calculated one from the Materials Project"}, "values": {"infrared_active_lines": 9, "strongest_line_cm-1": null, "as_calculated_for_the_unstable_structure": {"strongest_line_cm-1": 457, "its_intensity_km_per_mol": 615, "total_intensity_km_per_mol": 1584, "highest_polar_longitudinal_frequency_cm-1": 653, "lines": [{"frequency_cm-1": -43, "symmetry": "B2g", "relative_intensity": null, "raman_active": true, "kinetic_energy": "F 100%", "motion": "stretches Ni–F antisymmetrically"}, {"frequency_cm-1": 97, "symmetry": "Eg", "relative_intensity": null, "raman_active": true, "kinetic_energy": "Rb 99%"}, {"frequency_cm-1": 99, "symmetry": "B1g", "relative_intensity": null, "raman_active": true, "kinetic_energy": "Rb 100%"}, {"frequency_cm-1": 108, "symmetry": "Eg", "relative_intensity": null, "raman_active": true, "kinetic_energy": "F 99%", "motion": "turns NiF₆ groups"}, {"frequency_cm-1": 116, "symmetry": "A2g", "relative_intensity": null, "raman_active": false, "kinetic_energy": "F 100%", "motion": "turns NiF₆ groups"}, {"frequency_cm-1": 117, "symmetry": "A2u (∥ c)", "relative_intensity": 11, "raman_active": false, "kinetic_energy": "Rb 53%, F 26%, Ni 16%"}, {"frequency_cm-1": 119, "symmetry": "Eu (⊥ c)", "relative_intensity": 20, "raman_active": false, "kinetic_energy": "Rb 53%, F 26%, Ni 16%"}, {"frequency_cm-1": 200, "symmetry": "A2u (∥ c)", "relative_intensity": 24, "raman_active": false, "kinetic_energy": "Na 87%"}, {"frequency_cm-1": 210, "symmetry": "B1u", "relative_intensity": null, "raman_active": false, "kinetic_energy": "F 100%", "motion": "bends NiF₆ groups"}, {"frequency_cm-1": 212, "symmetry": "Eu (⊥ c)", "relative_intensity": 40, "raman_active": false, "kinetic_energy": "F 53%, Na 47%"}, {"frequency_cm-1": 220, "symmetry": "Eu (⊥ c)", "relative_intensity": 4, "raman_active": false, "kinetic_energy": "F 58%, Na 39%", "motion": "bends NiF₆ groups"}, {"frequency_cm-1": 251, "symmetry": "B1g", "relative_intensity": null, "raman_active": true, "kinetic_energy": "F 100%", "motion": "bends NiF₆ groups"}, {"frequency_cm-1": 270, "symmetry": "Eg", "relative_intensity": null, "raman_active": true, "kinetic_energy": "F 100%", "motion": "bends NiF₆ groups"}, {"frequency_cm-1": 291, "symmetry": "A2u (∥ c)", "relative_intensity": 4, "raman_active": false, "kinetic_energy": "F 74%, Ni 24%", "motion": "bends NiF₆ groups"}, {"frequency_cm-1": 321, "symmetry": "Eu (⊥ c)", "relative_intensity": 3, "raman_active": false, "kinetic_energy": "F 73%, Ni 23%", "motion": "bends NiF₆ groups"}, {"frequency_cm-1": 444, "symmetry": "A1g", "relative_intensity": null, "raman_active": true, "kinetic_energy": "F 100%", "motion": "stretches Ni–F"}, {"frequency_cm-1": 457, "symmetry": "Eu (⊥ c)", "relative_intensity": 100, "raman_active": false, "kinetic_energy": "F 58%, Ni 41%", "motion": "stretches Ni–F antisymmetrically"}, {"frequency_cm-1": 543, "symmetry": "A1g", "relative_intensity": null, "raman_active": true, "kinetic_energy": "F 100%", "motion": "stretches Ni–F"}, {"frequency_cm-1": 611, "symmetry": "A2u (∥ c)", "relative_intensity": 52, "raman_active": false, "kinetic_energy": "F 57%, Ni 43%", "motion": "stretches Ni–F antisymmetrically"}]}}, "ground_state": {"method": "r²SCAN+U", "program": "dft", "energy_above_hull_meV_per_atom": 0, "magnetic_order": "ferromagnetic", "kind_of_order_is_decided_in_this_method": false}, "notes_on_the_results": {"notes": ["No line or strength counts as a value, since the structure is unstable.", "The Born charges, as means over directions and each element's atoms, are 1.23 for Rb, 1.28 for Na, 2.22 for Ni and −0.99 for F. A line's dipole needn't follow from the mean Born charges, since their principal values run from −1.49 to −0.61 for F.", "An imaginary frequency means that in r²SCAN+U the crystal would distort along that vibration. Moving the atoms along the vibration at 43i cm⁻¹ would lower the space group to Fmmm.", "The remaining notes are on the crystal's structure and ground state.", "The crystal's relaxation began in space group Fm-3m with 10 atoms in the primitive cell, and didn't keep that symmetry.", "The magnetic order is undecided, since the lowest states are too close to rank with confidence.", "The gap depends on the order: in r²SCAN+U and on the same k-points, another state, with opposed spins and no net moment, has a gap that is 0.23 eV wider."]}, "run_times": {"this_property": ["r²SCAN+U finite-difference Γ-point phonons with their ground state (10 atoms, 144 k-points, spin-polarised): 63 s on 16 vCPUs (AMD EPYC).", "r²SCAN+U single point with Berry-phase polarisation, 10 runs (10 atoms, 7×7×7 k-mesh, spin-polarised): 13 to 37 s each on 4 vCPUs (Intel Xeon), summing to 4.2 min.", "r²SCAN+U single point with Berry-phase polarisation, 3 runs (10 atoms, 7×7×7 k-mesh, spin-polarised): 26 to 90 s each on 16 vCPUs (Intel Xeon), summing to 2.5 min.", "HSE06 single point (10 atoms, 75 k-points, spin-polarised): 94 s on 16 vCPUs (Intel Xeon).", "HSE06 DFPT permittivity and Born charges with their ground state (10 atoms, 75 k-points, further k-points of its own for the field's response, spin-polarised): 5.9 min on 32 vCPUs (Intel Xeon).", "Together these used 4.8 vCPU-hours."]}}